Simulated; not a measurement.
{"material": "amorphous SiO₂/largely crystalline HfO₂ with an oxide layer of 50% Nb and 50% Tl", "family": "dipole layers between amorphous silica and largely crystalline hafnia", "design": {"dopant": "Nb", "codopant": "Tl", "share": 50}, "added_cations_1e14_per_cm2": {"Nb": 3.63, "Tl": 3.63}, "method": "Learned potentials made this structure. NEP89 quenched the two films, and PET-MAD relaxed them, and then, with every mass set to 25 u, melted the middle of the stack at 5000 K, held it at 3200 K for 4.5 ps, cooled it to 1400 K in 9 ps and then to 100 K, and relaxed it. r²SCAN at 500 eV (PAW, Γ point, dipole correction) then relaxed it for up to 12 steps, towards 0.12 eV/Å. Atoms tagged 0 stayed where the potentials put them, and those tagged 2 moved as one body. The undoped stacks' and crystalline oxides' values were calculated beforehand in the DFT code, with the same PAW files. A threshold shift is the vacuum step of a blank, which is the same stack with a layer of HfO₂, less this stack's.", "check_against_measurements": "This method missed its check: for six elements, differences between mean shifts were 0.32 V off, where 0.25 was allowed and predicting no change gives 0.44. That supports a large change's direction, and not its size. The other quantities are unchecked. No measured shift was compared for Nb. No measured shift was compared for Tl.", "limits": "There is no silicon channel, gate metal or fixed charge, and the layer was put at the interface by hand. The potentials have no explicit long-range electrostatics. PET-MAD's energies favour large dipoles more than r²SCAN's do, so it probably exaggerates differences between layers. The slab's free faces can set its gap. The melt's height is fixed by an assumed volume for each oxide, which the added thickness mostly repeats.", "note": "This is one small glass. Its step scatters from glass to glass by 0.6 to 1.2 V, depending on the layer, so only the mean of many is a prediction. A state's shares are as the DFT code divides it among the atoms, and another division would give other shares.", "zero_of_the_shifts": "The blank only adds HfO₂ to HfO₂, which should shift nothing, yet its vacuum step lies 0.26 ± 0.05 V from that of the stack with no layer, for an unknown cause. So the zero of these shifts is unsure by about that much, and those from the blank were mostly more negative than the measured ones.", "threshold_shift_of_all_cells_V": {"mean": -0.577, "standard_error": 0.077, "cells": 125, "mean_from_the_stack_with_no_layer": -0.313}, "r2SCAN": {"vacuum_step_hafnia_less_silica_eV": -0.601, "slab_gap_eV": 3.336, "highest_filled_state_shares": {"O": 0.95, "Si": 0.0, "Hf": 0.05, "Nb": 0.0, "Tl": 0.0}, "lowest_empty_state_shares": {"O": 0.31, "Si": 0.02, "Hf": 0.01, "Nb": 0.65, "Tl": 0.01}, "threshold_shift_V": -0.781, "largest_force_left_eV_per_angstrom": 0.208, "dopants": {"Nb": {"effective_coordination_number": 4.82, "oxygen_bond_angstrom": 1.923, "share_of_its_oxygens_on_Si": 0.28, "share_of_its_oxygens_on_Hf": 0.5}, "Tl": {"effective_coordination_number": 4.35, "oxygen_bond_angstrom": 2.783, "share_of_its_oxygens_on_Si": 0.47, "share_of_its_oxygens_on_Hf": 0.42}}, "Si_O_Si_bridges": 44, "oxygens_on_one_Si": 8, "O_O_bonds": 0}, "structure_from_the_learned_potentials": {"cell_angstrom": [10.5, 10.5, 29.0], "elements": "O O O O O O O O Si O Si O O O Si O Si O O Si O Si O O Si Si Si O O O Si O O O Si O Si O O O Si O O O O O O O O Si Si Si Si O Si O O O O Si O O Si O Si O Si O O O Si Si Hf O O Hf Hf O O O O Hf O O O O O Hf O Hf O O O O Hf O O Hf O Hf O Hf O O O O O O Hf O O O O Hf Hf Hf O Hf O O Hf O O O Hf O Hf O O O Hf Hf O O Hf O Hf O O O Hf O Hf O O O O O Nb Nb O O O Tl Nb Tl O Tl Nb O O O Tl O", "tags": "00101010110110110010100000011110010101010110100010100010111100111010101121212222121221211112112121121212221122221211212211212212212211211112121111111111111111111111", "positions_angstrom": [[5.346, 7.885, 5.355], [6.791, 5.822, 5.756], [7.546, 9.675, 9.979], [0.037, 2.566, 6.571], [5.999, 5.791, 11.846], [3.437, 4.273, 7.99], [9.285, 5.92, 12.294], [1.665, 0.792, 5.603], [4.063, 9.397, 11.117], [6.712, 1.582, 10.047], [1.586, 2.216, 6.365], [7.303, 4.621, 9.876], [0.594, 9.549, 9.877], [2.336, 8.826, 7.102], [7.809, 0.641, 9.357], [1.856, 3.276, 10.019], [7.77, 0.373, 6.204], [4.191, 5.452, 5.732], [0.071, 3.538, 12.22], [1.474, 7.513, 7.578], [5.474, 3.207, 11.477], [8.383, 5.905, 6.025], [7.542, 0.557, 7.8], [5.347, 9.317, 7.552], [9.937, 8.491, 5.815], [5.214, 8.133, 8.666], [2.143, 9.734, 5.741], [3.115, 4.646, 16.032], [4.118, 8.924, 9.575], [4.614, 0.448, 11.332], [10.358, 0.238, 10.712], [5.153, 6.782, 7.751], [8.458, 3.424, 7.891], [2.629, 2.993, 12.533], [2.932, 2.97, 8.805], [4.864, 8.296, 12.024], [5.375, 6.476, 6.154], [7.389, 8.126, 12.136], [8.534, 5.994, 7.651], [2.51, 9.05, 11.455], [9.028, 3.075, 6.393], [8.098, 0.207, 15.896], [9.822, 5.186, 9.724], [8.937, 9.77, 5.905], [0.81, 7.077, 11.305], [9.098, 7.178, 5.279], [3.725, 9.862, 5.3], [1.899, 6.135, 6.798], [9.338, 1.06, 9.742], [8.52, 4.809, 8.761], [6.098, 7.37, 11.482], [2.922, 4.879, 6.559], [5.168, 9.394, 5.923], [10.449, 7.977, 7.27], [8.379, 8.814, 11.059], [0.84, 8.941, 5.036], [6.159, 7.512, 9.859], [0.91, 1.214, 11.408], [9.428, 9.857, 11.764], [1.379, 2.788, 11.556], [6.382, 10.398, 5.49], [2.355, 1.893, 7.752], [1.472, 8.297, 10.43], [4.22, 2.215, 9.419], [7.098, 9.562, 16.468], [8.192, 1.866, 5.696], [5.221, 1.835, 10.595], [2.261, 3.598, 5.768], [1.872, 7.398, 9.133], [8.988, 4.465, 5.541], [9.89, 6.343, 10.883], [6.687, 4.352, 11.378], [3.96, 2.366, 23.538], [9.33, 0.726, 19.834], [2.671, 4.119, 23.908], [5.518, 7.636, 18.792], [1.294, 4.118, 22.439], [0.172, 9.368, 22.142], [7.952, 5.861, 21.948], [7.947, 9.363, 21.947], [4.075, 0.656, 19.937], [3.957, 9.366, 23.539], [7.058, 6.419, 18.032], [5.425, 5.867, 22.141], [5.111, 7.616, 23.96], [6.829, 4.132, 20.182], [2.698, 9.366, 21.956], [4.497, 4.192, 17.437], [9.334, 4.094, 20.244], [0.251, 4.122, 18.8], [1.616, 4.15, 20.379], [7.916, 7.615, 23.9], [6.744, 0.637, 20.199], [5.621, 10.212, 16.294], [1.294, 7.619, 22.44], [9.301, 7.632, 20.084], [2.666, 0.616, 23.91], [2.979, 9.355, 19.871], [1.548, 7.573, 20.228], [3.962, 5.866, 23.536], [9.149, 2.929, 18.102], [6.546, 4.118, 22.434], [3.974, 4.071, 19.5], [10.357, 7.619, 23.964], [5.113, 4.117, 23.961], [2.668, 7.619, 23.912], [7.134, 1.73, 17.866], [7.579, 8.132, 15.909], [9.205, 9.366, 23.531], [2.702, 5.87, 21.955], [0.175, 2.368, 22.142], [5.421, 9.368, 22.144], [4.341, 6.131, 18.166], [9.207, 2.367, 23.532], [5.477, 0.608, 18.371], [0.428, 0.439, 18.583], [5.108, 0.618, 23.963], [2.936, 2.341, 19.816], [7.915, 0.619, 23.896], [10.355, 0.617, 23.96], [0.296, 7.566, 18.564], [4.411, 9.258, 18.345], [7.918, 4.12, 23.909], [6.807, 7.644, 20.318], [6.538, 0.618, 22.431], [7.949, 2.375, 21.948], [8.3, 9.406, 19.813], [0.178, 5.869, 22.147], [10.36, 4.116, 23.962], [1.582, 0.509, 20.33], [1.292, 0.618, 22.438], [9.207, 5.865, 23.534], [4.088, 7.583, 20.243], [0.335, 4.073, 16.692], [6.541, 7.618, 22.43], [1.673, 5.699, 18.315], [2.979, 5.852, 19.85], [4.274, 2.182, 17.848], [0.6, 5.224, 14.295], [2.7, 2.364, 21.956], [8.176, 5.831, 19.818], [5.422, 2.368, 22.143], [7.973, 2.457, 19.763], [1.402, 2.329, 18.542], [6.999, 9.341, 18.166], [9.682, 9.271, 18.249], [1.692, 9.346, 18.309], [9.64, 5.847, 18.399], [8.788, 1.921, 16.468], [1.319, 5.398, 16.038], [6.236, 4.35, 16.534], [8.972, 2.934, 14.867], [9.07, 7.6, 10.255], [2.922, 5.468, 12.824], [6.957, 6.105, 16.044], [3.742, 8.688, 15.613], [0.736, 7.166, 16.466], [4.177, 2.232, 14.189], [9.325, 4.382, 13.512], [5.421, 6.691, 15.386], [7.757, 3.847, 12.476], [10.388, 1.09, 16.7], [9.81, 8.337, 14.625], [8.294, 5.558, 14.781]]}, "structure_after_r2SCAN": {"cell_angstrom": [10.5, 10.5, 29.0], "elements": "O O O O O O O O Si O Si O O O Si O Si O O Si O Si O O Si Si Si O O O Si O O O Si O Si O O O Si O O O O O O O O Si Si Si Si O Si O O O O Si O O Si O Si O Si O O O Si Si Hf O O Hf Hf O O O O Hf O O O O O Hf O Hf O O O O Hf O O Hf O Hf O Hf O O O O O O Hf O O O O Hf Hf Hf O Hf O O Hf O O O Hf O Hf O O O Hf Hf O O Hf O Hf O O O Hf O Hf O O O O O Nb Nb O O O Tl Nb Tl O Tl Nb O O O Tl O", "tags": "00101010110110110010100000011110010101010110100010100010111100111010101121212222121221211112112121121212221122221211212211212212212211211112121111111111111111111111", "positions_angstrom": [[5.346, 7.885, 5.355], [6.791, 5.822, 5.756], [7.532, 9.676, 9.975], [0.037, 2.566, 6.571], [6.029, 5.798, 11.821], [3.437, 4.273, 7.99], [9.241, 5.816, 12.186], [1.665, 0.792, 5.603], [4.049, 9.4, 11.101], [6.703, 1.589, 10.06], [1.586, 2.216, 6.365], [7.273, 4.66, 9.816], [0.607, 9.483, 9.787], [2.336, 8.826, 7.102], [7.794, 0.645, 9.362], [1.893, 3.284, 10.015], [7.77, 0.373, 6.204], [4.191, 5.452, 5.732], [-0.002, 3.347, 11.984], [1.474, 7.513, 7.578], [5.39, 3.28, 11.362], [8.383, 5.905, 6.025], [7.542, 0.557, 7.8], [5.347, 9.317, 7.552], [9.937, 8.491, 5.815], [5.214, 8.133, 8.666], [2.143, 9.734, 5.741], [3.146, 4.282, 15.62], [4.107, 8.906, 9.565], [4.594, 0.442, 11.29], [10.38, 0.175, 10.622], [5.153, 6.782, 7.751], [8.458, 3.424, 7.891], [2.546, 2.81, 12.569], [2.932, 2.97, 8.805], [4.88, 8.314, 12.01], [5.375, 6.476, 6.154], [7.41, 8.116, 12.117], [8.534, 5.994, 7.651], [2.503, 9.012, 11.44], [9.028, 3.075, 6.393], [8.146, -0.163, 15.433], [9.851, 5.163, 9.665], [8.937, 9.77, 5.905], [0.775, 7.068, 11.275], [9.098, 7.178, 5.279], [3.725, 9.862, 5.3], [1.899, 6.135, 6.798], [9.34, 1.03, 9.706], [8.52, 4.809, 8.761], [6.106, 7.379, 11.473], [2.922, 4.879, 6.559], [5.168, 9.394, 5.923], [10.449, 7.977, 7.27], [8.384, 8.79, 11.017], [0.84, 8.941, 5.036], [6.163, 7.523, 9.851], [0.999, 1.097, 11.27], [9.468, 9.81, 11.697], [1.396, 2.676, 11.48], [6.382, 10.398, 5.49], [2.355, 1.893, 7.752], [1.477, 8.255, 10.409], [4.218, 2.176, 9.369], [7.114, 9.239, 16.044], [8.192, 1.866, 5.696], [5.194, 1.838, 10.583], [2.261, 3.598, 5.768], [1.899, 7.352, 9.119], [8.988, 4.465, 5.541], [9.882, 6.319, 10.827], [6.65, 4.351, 11.299], [4.003, 2.019, 23.093], [9.368, 0.336, 19.494], [2.714, 3.772, 23.463], [5.527, 7.321, 18.378], [1.338, 3.77, 21.993], [0.216, 9.021, 21.697], [7.996, 5.514, 21.503], [7.99, 9.016, 21.502], [4.123, 0.314, 19.494], [4.0, 9.019, 23.094], [7.089, 6.107, 17.644], [5.469, 5.52, 21.696], [5.154, 7.269, 23.514], [6.878, 3.772, 19.724], [2.742, 9.019, 21.511], [4.541, 3.865, 17.028], [9.368, 3.737, 19.771], [0.309, 3.755, 18.359], [1.659, 3.799, 19.923], [7.96, 7.268, 23.455], [6.778, 0.294, 19.747], [5.652, 9.912, 15.877], [1.337, 7.272, 21.995], [9.34, 7.282, 19.645], [2.709, 0.269, 23.465], [2.996, 9.034, 19.422], [1.593, 7.227, 19.771], [4.006, 5.519, 23.091], [9.386, 2.318, 17.76], [6.589, 3.77, 21.988], [4.029, 3.737, 19.085], [10.4, 7.272, 23.518], [5.156, 3.769, 23.516], [2.712, 7.272, 23.467], [7.211, 1.404, 17.418], [7.536, 7.796, 15.499], [9.248, 9.019, 23.086], [2.746, 5.523, 21.51], [0.218, 2.021, 21.697], [5.464, 9.021, 21.698], [4.375, 5.799, 17.746], [9.25, 2.02, 23.087], [5.519, 0.274, 17.93], [0.414, 0.151, 18.167], [5.152, 0.27, 23.518], [2.998, 1.998, 19.38], [7.959, 0.272, 23.451], [10.399, 0.27, 23.515], [0.316, 7.26, 18.139], [4.425, 8.928, 17.899], [7.962, 3.772, 23.464], [6.841, 7.324, 19.881], [6.582, 0.271, 21.986], [7.992, 2.028, 21.503], [8.325, 9.05, 19.39], [0.221, 5.522, 21.702], [10.403, 3.768, 23.517], [1.62, 0.198, 19.883], [1.335, 0.27, 21.993], [9.25, 5.518, 23.089], [4.122, 7.257, 19.818], [0.416, 3.707, 16.258], [6.584, 7.271, 21.985], [1.724, 5.343, 17.862], [3.022, 5.52, 19.414], [4.328, 1.856, 17.412], [0.619, 4.992, 13.981], [2.744, 2.017, 21.511], [8.221, 5.479, 19.379], [5.466, 2.021, 21.698], [8.033, 2.084, 19.339], [1.52, 1.974, 18.049], [7.018, 9.027, 17.733], [9.685, 8.953, 17.816], [1.683, 9.052, 17.89], [9.69, 5.485, 17.964], [8.849, 1.513, 16.043], [1.372, 5.116, 15.693], [6.293, 4.025, 16.194], [9.028, 2.618, 14.533], [9.038, 7.564, 10.201], [3.321, 5.093, 12.784], [6.948, 5.796, 15.694], [3.786, 8.396, 15.135], [0.78, 6.891, 16.094], [2.376, 1.623, 14.821], [9.347, 4.176, 13.292], [5.411, 6.333, 14.969], [7.719, 3.737, 12.329], [10.485, 0.672, 16.17], [9.868, 8.041, 14.292], [8.425, 5.289, 14.636]]}, "run_times": ["melt and quench of 2 cells with the learned potential PET-MAD, 64 runs (164 atoms): 2,164 to 11,485 s each on 4 vCPUs (AMD EPYC, Intel Xeon).", "r²SCAN relaxation, 126 runs (164 atoms): 118 to 1,470 s each on 16 vCPUs (AMD EPYC, Intel Xeon).", "HSE06 single point, 4 runs (164 atoms): 446 to 1,003 s each on 16 vCPUs (AMD EPYC, Intel Xeon)."]}